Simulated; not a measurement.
{"material": "amorphous SiO₂/largely crystalline HfO₂ with an oxide layer of 75% Y and 25% B", "family": "dipole layers between amorphous silica and largely crystalline hafnia", "design": {"dopant": "Y", "codopant": "B", "share": 25}, "added_cations_1e14_per_cm2": {"B": 1.81, "Y": 5.44}, "method": "Learned potentials made this structure. NEP89 quenched the two films, and PET-MAD relaxed them, and then, with every mass set to 25 u, melted the middle of the stack at 5000 K, held it at 3200 K for 4.5 ps, cooled it to 1400 K in 9 ps and then to 100 K, and relaxed it. r²SCAN at 500 eV (PAW, Γ point, dipole correction) then relaxed it for up to 12 steps, towards 0.12 eV/Å. Atoms tagged 0 stayed where the potentials put them, and those tagged 2 moved as one body. The undoped stacks' and crystalline oxides' values were calculated beforehand in the DFT code, with the same PAW files. A threshold shift is the vacuum step of a blank, which is the same stack with a layer of HfO₂, less this stack's.", "check_against_measurements": "This method missed its check: for six elements, differences between mean shifts were 0.32 V off, where 0.25 was allowed and predicting no change gives 0.44. That supports a large change's direction, and not its size. The other quantities are unchecked. No measured shift was compared for B. Measured with Y alone, in other stacks: −0.14 V for 0.1 nm of its oxide, and −0.22 V for 0.7 nm (Zheng et al., IEEE Transactions on Electron Devices, 2022).", "limits": "There is no silicon channel, gate metal or fixed charge, and the layer was put at the interface by hand. The potentials have no explicit long-range electrostatics. PET-MAD's energies favour large dipoles more than r²SCAN's do, so it probably exaggerates differences between layers. The slab's free faces can set its gap. The melt's height is fixed by an assumed volume for each oxide, which the added thickness mostly repeats.", "note": "This is one small glass. Its step scatters from glass to glass by 0.6 to 1.2 V, depending on the layer, so only the mean of many is a prediction. A state's shares are as the DFT code divides it among the atoms, and another division would give other shares.", "zero_of_the_shifts": "The blank only adds HfO₂ to HfO₂, which should shift nothing, yet its vacuum step lies 0.26 ± 0.05 V from that of the stack with no layer, for an unknown cause. So the zero of these shifts is unsure by about that much, and those from the blank were mostly more negative than the measured ones.", "threshold_shift_of_all_cells_V": {"mean": -0.289, "standard_error": 0.069, "cells": 127, "mean_from_the_stack_with_no_layer": -0.021}, "r2SCAN": {"vacuum_step_hafnia_less_silica_eV": -2.784, "slab_gap_eV": 3.257, "highest_filled_state_shares": {"Si": 0.03, "O": 0.96, "Hf": 0.0, "B": 0.0, "Y": 0.01}, "lowest_empty_state_shares": {"Si": 0.0, "O": 0.39, "Hf": 0.61, "B": 0.0, "Y": 0.0}, "threshold_shift_V": 1.543, "largest_force_left_eV_per_angstrom": 0.088, "dopants": {"B": {"effective_coordination_number": 2.92, "oxygen_bond_angstrom": 1.367, "share_of_its_oxygens_on_Si": 0.33, "share_of_its_oxygens_on_Hf": 0.17}, "Y": {"effective_coordination_number": 5.26, "oxygen_bond_angstrom": 2.261, "share_of_its_oxygens_on_Si": 0.48, "share_of_its_oxygens_on_Hf": 0.59}}, "Si_O_Si_bridges": 40, "oxygens_on_one_Si": 16, "O_O_bonds": 0}, "structure_from_the_learned_potentials": {"cell_angstrom": [10.5, 10.5, 29.0], "elements": "Si Si O O O O Si Si O Si Si Si O O Si O O O O O Si Si Si O Si Si O O Si Si O Si O O O O O Si Si O O O O O O O O O O O Si O Si O O O Si O O O Si O O O O O O O O Si Si O O O O O Hf Hf Hf O O O Hf O O O O O Hf O Hf O Hf O O O O Hf O O Hf O Hf Hf Hf O O Hf Hf O Hf O O O O O Hf O O O O O Hf Hf Hf O Hf O Hf O O O O O O Hf O O O O O Hf O Hf B Y O O O B Y Y O Y O Y O O O O O O O Y", "tags": "11101110100010000010101010011111000100001110011001001010010111100110010111211111121212222121212112221222111211222212111221212112221111222222112111111111111111111111", "positions_angstrom": [[1.824, 1.058, 17.096], [8.094, 1.085, 9.162], [1.79, 5.804, 9.626], [2.651, 1.291, 7.176], [1.834, 0.276, 10.442], [7.175, 9.157, 12.175], [3.942, 7.812, 12.116], [8.625, 1.405, 6.066], [7.539, 6.658, 12.522], [2.862, 2.906, 7.106], [1.826, 6.92, 8.459], [10.411, 3.842, 6.017], [2.828, 6.653, 11.938], [6.499, 3.457, 7.34], [7.624, 4.631, 7.384], [4.256, 3.054, 6.185], [7.015, 5.874, 6.56], [8.949, 10.359, 5.644], [5.318, 7.283, 11.401], [7.37, 8.236, 5.518], [6.736, 3.161, 12.836], [3.783, 0.12, 7.214], [4.082, 3.456, 9.885], [3.461, 9.398, 6.182], [6.844, 7.72, 11.48], [7.291, 8.768, 8.724], [8.755, 1.414, 7.71], [6.442, 6.306, 15.158], [2.153, 5.437, 11.149], [6.979, 3.908, 9.932], [7.411, 1.736, 13.178], [9.762, 4.879, 15.26], [2.096, 7.242, 5.313], [6.136, 8.044, 7.834], [7.091, 1.838, 5.58], [10.084, 3.844, 14.044], [9.135, 4.276, 6.93], [0.604, 6.722, 5.8], [6.324, 7.329, 6.371], [3.176, 3.6, 8.565], [2.267, 4.035, 14.11], [3.022, 0.523, 18.027], [5.424, 4.342, 9.748], [7.843, 4.937, 8.948], [9.776, 2.42, 5.435], [7.518, 7.829, 10.029], [1.717, 8.364, 9.257], [1.421, 3.504, 6.6], [3.222, 7.095, 7.636], [7.21, 2.362, 9.583], [3.409, 7.758, 6.158], [8.639, 8.682, 7.765], [7.542, 5.985, 13.964], [4.869, 7.239, 5.649], [3.517, 9.063, 11.185], [10.0, 7.893, 5.536], [8.78, 8.806, 6.117], [7.218, 4.349, 13.971], [7.026, 10.352, 8.972], [7.297, 3.955, 11.528], [0.945, 3.793, 13.165], [4.204, 8.091, 13.671], [4.309, 1.987, 10.426], [5.224, 0.85, 6.989], [3.758, 9.966, 8.675], [1.138, 2.356, 12.461], [3.161, 4.141, 11.103], [0.204, 5.249, 5.18], [0.657, 6.54, 7.418], [2.696, 9.563, 9.853], [5.748, 2.313, 6.468], [9.196, 0.78, 10.252], [1.919, 4.762, 18.114], [9.392, 0.973, 15.008], [7.956, 2.627, 23.815], [4.107, 5.933, 19.328], [6.476, 4.275, 16.064], [4.95, 4.151, 19.708], [5.276, 7.666, 19.582], [3.322, 6.516, 16.505], [0.363, 1.08, 17.753], [2.706, 6.131, 23.808], [10.213, 7.799, 19.632], [10.397, 2.629, 23.757], [9.402, 3.358, 18.851], [7.958, 6.125, 23.81], [2.699, 9.63, 23.812], [10.351, 7.882, 21.801], [9.102, 7.878, 23.387], [0.755, 7.783, 17.964], [6.515, 9.626, 22.287], [3.943, 2.51, 19.683], [9.103, 0.876, 23.389], [6.524, 5.991, 20.203], [7.628, 4.373, 21.998], [5.641, 0.809, 18.169], [9.564, 9.288, 12.735], [3.849, 0.878, 23.388], [5.101, 0.876, 21.803], [7.63, 0.874, 22.001], [0.54, 4.435, 19.506], [5.102, 7.876, 21.801], [3.849, 7.879, 23.384], [3.852, 4.378, 23.389], [10.345, 0.928, 19.742], [5.954, 9.622, 20.141], [8.669, 4.177, 16.265], [1.266, 6.131, 22.281], [7.24, 9.854, 18.39], [5.534, 10.244, 15.388], [6.516, 6.125, 22.286], [7.629, 7.878, 21.999], [5.101, 4.377, 21.804], [10.353, 0.878, 21.802], [0.696, 9.666, 20.125], [10.398, 6.13, 23.755], [2.528, 4.555, 16.06], [2.305, 2.478, 16.52], [6.757, 2.258, 15.94], [2.379, 7.882, 21.993], [2.381, 0.881, 21.996], [3.527, 8.473, 19.13], [6.515, 2.624, 22.288], [7.3, 0.514, 14.776], [1.263, 9.631, 22.282], [1.044, 2.571, 20.183], [4.362, 0.569, 19.576], [10.393, 9.631, 23.757], [1.266, 2.63, 22.284], [2.704, 2.63, 23.813], [0.871, 4.948, 12.009], [5.171, 3.02, 13.102], [6.619, 3.018, 20.216], [6.486, 4.452, 18.091], [5.14, 9.626, 23.755], [9.103, 4.375, 23.385], [5.146, 2.626, 23.761], [5.148, 6.13, 23.761], [7.951, 9.627, 23.82], [2.38, 4.38, 21.998], [1.318, 6.269, 20.157], [7.89, 4.51, 19.575], [10.352, 4.376, 21.799], [2.482, 6.875, 18.334], [2.177, 0.199, 14.517], [8.898, 1.967, 16.994], [8.52, 8.571, 19.168], [8.515, 0.864, 19.086], [1.356, 10.152, 13.606], [8.26, 9.133, 13.017], [3.41, 2.051, 12.348], [5.03, 8.031, 15.612], [9.019, 6.2, 14.61], [0.163, 0.502, 11.688], [4.547, 3.862, 16.138], [4.558, 1.531, 16.23], [1.713, 10.448, 15.868], [9.402, 5.835, 19.556], [8.004, 10.384, 16.677], [6.013, 8.209, 17.798], [0.632, 5.298, 15.935], [3.281, 0.94, 14.348], [7.962, 9.078, 14.379], [10.171, 9.536, 14.953]]}, "structure_after_r2SCAN": {"cell_angstrom": [10.5, 10.5, 29.0], "elements": "Si Si O O O O Si Si O Si Si Si O O Si O O O O O Si Si Si O Si Si O O Si Si O Si O O O O O Si Si O O O O O O O O O O O Si O Si O O O Si O O O Si O O O O O O O O Si Si O O O O O Hf Hf Hf O O O Hf O O O O O Hf O Hf O Hf O O O O Hf O O Hf O Hf Hf Hf O O Hf Hf O Hf O O O O O Hf O O O O O Hf Hf Hf O Hf O Hf O O O O O O Hf O O O O O Hf O Hf B Y O O O B Y Y O Y O Y O O O O O O O Y", "tags": "11101110100010000010101010011111000100001110011001001010010111100110010111211111121212222121212112221222111211222212111221212112221111222222112111111111111111111111", "positions_angstrom": [[1.904, 1.307, 17.084], [8.076, 1.104, 9.161], [1.811, 5.832, 9.646], [2.651, 1.291, 7.176], [1.768, 0.327, 10.321], [7.22, 9.287, 12.141], [3.955, 7.94, 12.118], [8.625, 1.405, 6.066], [7.577, 6.791, 12.521], [2.862, 2.906, 7.106], [1.826, 6.92, 8.459], [10.411, 3.842, 6.017], [2.884, 6.735, 11.963], [6.499, 3.457, 7.34], [7.624, 4.631, 7.384], [4.256, 3.054, 6.185], [7.015, 5.874, 6.56], [8.949, 10.359, 5.644], [5.342, 7.443, 11.412], [7.37, 8.236, 5.518], [6.781, 3.323, 12.877], [3.783, 0.12, 7.214], [4.072, 3.506, 9.892], [3.461, 9.398, 6.182], [6.877, 7.84, 11.479], [7.291, 8.768, 8.724], [8.755, 1.414, 7.71], [6.518, 6.487, 15.153], [2.184, 5.531, 11.176], [6.962, 3.935, 9.923], [7.473, 1.9, 13.178], [9.837, 5.109, 15.304], [2.096, 7.242, 5.313], [6.136, 8.044, 7.834], [7.091, 1.838, 5.58], [10.163, 4.018, 14.14], [9.135, 4.276, 6.93], [0.604, 6.722, 5.8], [6.324, 7.329, 6.371], [3.176, 3.6, 8.565], [2.337, 4.24, 14.14], [3.143, 0.792, 17.98], [5.414, 4.382, 9.724], [7.843, 4.937, 8.948], [9.776, 2.42, 5.435], [7.552, 7.854, 10.033], [1.706, 8.369, 9.244], [1.421, 3.504, 6.6], [3.222, 7.095, 7.636], [7.185, 2.381, 9.603], [3.409, 7.758, 6.158], [8.639, 8.682, 7.765], [7.618, 6.149, 13.965], [4.869, 7.239, 5.649], [3.451, 9.158, 11.193], [10.0, 7.893, 5.536], [8.78, 8.806, 6.117], [7.319, 4.515, 13.983], [7.026, 10.352, 8.972], [7.264, 4.059, 11.52], [1.003, 3.951, 13.226], [4.24, 8.264, 13.667], [4.31, 2.068, 10.519], [5.224, 0.85, 6.989], [3.758, 9.966, 8.675], [1.199, 2.505, 12.541], [3.189, 4.235, 11.121], [0.204, 5.249, 5.18], [0.657, 6.54, 7.418], [2.656, 9.595, 9.821], [5.748, 2.313, 6.468], [9.176, 0.841, 10.266], [2.027, 5.034, 18.133], [9.454, 1.203, 15.013], [8.07, 2.935, 23.832], [4.222, 6.221, 19.353], [6.545, 4.5, 16.072], [5.064, 4.433, 19.705], [5.39, 7.948, 19.595], [3.41, 6.784, 16.513], [0.47, 1.373, 17.793], [2.82, 6.439, 23.825], [10.34, 8.101, 19.646], [10.512, 2.938, 23.774], [9.516, 3.62, 18.894], [8.072, 6.433, 23.827], [2.813, 9.938, 23.829], [10.465, 8.19, 21.818], [9.216, 8.187, 23.404], [0.879, 8.072, 17.984], [6.63, 9.934, 22.304], [4.074, 2.781, 19.681], [9.217, 1.184, 23.406], [6.642, 6.293, 20.219], [7.743, 4.681, 22.015], [5.748, 1.073, 18.161], [9.595, 9.516, 12.726], [3.964, 1.186, 23.405], [5.216, 1.185, 21.82], [7.745, 1.182, 22.018], [0.644, 4.725, 19.524], [5.216, 8.184, 21.818], [3.964, 8.187, 23.402], [3.966, 4.687, 23.406], [10.43, 1.245, 19.758], [6.064, 9.917, 20.157], [8.742, 4.432, 16.325], [1.38, 6.439, 22.298], [7.351, 10.114, 18.404], [5.613, 10.463, 15.423], [6.63, 6.433, 22.303], [7.744, 8.186, 22.016], [5.216, 4.685, 21.821], [10.467, 1.186, 21.819], [0.803, 9.985, 20.147], [10.513, 6.438, 23.772], [2.61, 4.802, 16.077], [2.359, 2.73, 16.499], [6.846, 2.489, 15.953], [2.494, 8.19, 22.01], [2.495, 1.189, 22.013], [3.646, 8.76, 19.129], [6.629, 2.932, 22.305], [7.38, 0.731, 14.801], [1.377, 9.939, 22.299], [1.157, 2.871, 20.212], [4.474, 0.834, 19.552], [10.508, 9.939, 23.774], [1.38, 2.938, 22.301], [2.819, 2.938, 23.83], [0.9, 5.082, 12.056], [5.234, 3.182, 13.264], [6.741, 3.334, 20.236], [6.573, 4.741, 18.101], [5.255, 9.934, 23.772], [9.217, 4.683, 23.402], [5.261, 2.934, 23.778], [5.262, 6.438, 23.778], [8.065, 9.935, 23.837], [2.495, 4.688, 22.015], [1.438, 6.564, 20.178], [8.0, 4.814, 19.542], [10.466, 4.684, 21.816], [2.602, 7.152, 18.343], [2.222, 0.386, 14.541], [8.995, 2.207, 16.99], [8.634, 8.852, 19.213], [8.606, 1.144, 19.08], [1.43, 10.338, 13.607], [8.29, 9.332, 12.991], [3.478, 2.251, 12.447], [5.127, 8.261, 15.578], [9.094, 6.398, 14.604], [0.207, 0.672, 11.635], [4.622, 4.106, 16.215], [4.64, 1.773, 16.214], [1.708, 10.686, 15.88], [9.525, 6.128, 19.56], [8.114, 10.608, 16.69], [6.134, 8.463, 17.82], [0.709, 5.543, 15.97], [3.348, 1.098, 14.407], [7.992, 9.3, 14.359], [10.226, 9.752, 14.913]]}, "run_times": ["melt and quench of 2 cells with the learned potential PET-MAD, 64 runs (164 atoms): 1,966 to 5,581 s each on 4 vCPUs (AMD EPYC, Intel Xeon).", "r²SCAN relaxation, 127 runs (164 atoms): 121 to 955 s each on 16 vCPUs (AMD EPYC, Intel Xeon).", "HSE06 single point, 4 runs (164 atoms): 541 to 671 s each on 16 vCPUs (AMD EPYC)."]}